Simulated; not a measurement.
{"formula": "KIrS2", "space_group": "R-3m", "property": "refractive index and optical absorption", "method": {"name": "r²SCAN by independent particles, moved to HSE06's gap, without excitons, local fields, phonons or spin–orbit coupling", "program": "dft", "known_error": "In our tests on 54 crystals with direct gaps over 1.2 eV, it missed the refractive index measured below the gap by 3% on average, while Abbe numbers were about a quarter too high, and absorption near the edge was often only half the measured."}, "notes": ["If p, d or f levels of Ir form a band edge, spin–orbit coupling mixes them, which can brighten a weak or forbidden transition, though not one that parity forbids.", "The onsets share the error of HSE06's gap. In our tests on nine compounds of Pd, Pt or Ir without moments, none an oxide, fluoride or chloride, HSE06 missed the measured gap by 0.3 eV on average, either way.", "Coordinates of k are in the reciprocal axes of the conventional cell.", "The remaining notes are on the crystal's structure and ground state.", "The gap in r²SCAN is typically 20 to 30% too narrow, by our tests."], "values": {"refractive_index_at_long_wavelengths": 2.73, "electronic_permittivity": 7.43, "refractive_index_at_589_nm": 2.99, "refractive_index_at_589_nm_by_polarisation": {"across c": 3.2, "along c": 2.51}, "birefringence_at_long_wavelengths": 0.53, "birefringence_at_589_nm": 0.691, "abbe_number": null, "onset_of_direct_absorption_at_1_per_μm_eV": 2.52, "onset_above_band_gap_eV": 0.19, "onset_of_direct_absorption_at_10_per_μm_eV": 2.99, "direct_absorption_at_589_nm_per_μm": 0, "efficiency_of_an_ideal_solar_cell_0.5_μm_thick_by_direct_absorption_percent": 10.9}, "structure": {"cell": {"a": 3.707, "c": 20.125}, "sites": [["K", "3a", 0, 0, 0], ["Ir", "3b", 0, 0, 0.5], ["S", "6c", 0, 0, 0.2222]], "relaxed_in": "r²SCAN", "starting_structure": "a calculated one, made by putting other elements into a structure from the Materials Project or the Crystallography Open Database and relaxing it with the learned potential PET-OMat"}, "ground_state": {"method": "r²SCAN", "program": "dft", "energy_above_hull_meV_per_atom": 0, "magnetic_order": "none"}, "notes_on_the_results": {"notes": ["Every transition is moved up by 0.84 eV, which makes the least direct gap 2.50 eV, as in HSE06. The band gap in HSE06 is 2.33 eV, and without phonons nothing is absorbed between the two.", "The transition across r²SCAN's least direct gap, at a point near k = (0.23, 0, 0.83), is weak: its Kane energy 2|p|²/m is 0.28 eV, as a mean over polarisations (0.18 across c and 0.49 along c). The first transition at that point whose mean Kane energy is 1 eV or more lies 1.01 eV higher.", "The polarisations' onsets lie close together: their spread, from where one reaches 1 per μm to where all do, is 0.04 eV.", "Up to 10 eV, the mean ε₂, smoothed by 0.1 eV, has peaks of 10 at 4.6 eV, 8.2 at 6.0 eV, 8.8 at 7.1 eV and 7.4 at 8.3 eV.", "The mean index rises by 0.3492 from 656 to 486 nm, for an Abbe number of 5.7, which doesn't count, since the crystal absorbs at or near those wavelengths.", "Sunlight (AM1.5G) offers 8.5 mA/cm² above the band gap of 2.33 eV, of which a film 500 nm thick on a mirror, with no reflection at its front, absorbs 5.9 by direct transitions. With only the radiative loss of a perfect absorber with that gap, a film's efficiency would be 10.9%."]}, "run_times": {"this_property": ["HSE06 single point with band energies (4 atoms, 108 k-points, bands at 5 k-points): 6 s on 16 vCPUs (AMD EPYC).", "r²SCAN single point with independent-particle optics (4 atoms, 242 k-points, 121-point k-mesh for the optics, 41 bands, k·p interpolation between the k-points): 30 s on 4 vCPUs (Intel Xeon).", "r²SCAN single point with independent-particle optics (4 atoms, 242 k-points, 1 k-point for the optics, 13 empty bands): 4 s on 4 vCPUs (Intel Xeon).", "Together these used 3.9 vCPU-minutes."]}}